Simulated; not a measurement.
{"formula": "NaCa2Si3O8(OH)", "space_group": "P-1", "property": "point defect", "of": {"defect": "O vacancy", "site": ["O", "2i", 0.0405, 0.9946, 0.1858]}, "method": {"name": "DD-RSH-CAM supercell at one k-point, with the atoms held where r²SCAN left them after a search in PBEsol, and corrected for its size", "program": "VASP 6.6.1, with our DFT code for the band gap and the permittivities, and pydefect 0.10.1 for the correction", "known_error": "Seven anion vacancies' levels were 0.2 eV from measured ones on average."}, "notes": ["Charges from +2 to 0 were calculated, in a supercell of 96 atoms whose images lie 10.0 Å apart. There, at one mean-value k-point, away from Γ, VASP relaxed seven defect structures with PBEsol, and then, with r²SCAN, the best at each charge that the defect held. A relaxation stops, often at its first step in the second functional, once it is predicted to gain under 4 meV more in the first or 8 meV in the second, and that gain is counted. One that runs out of steps may have up to 50 meV left. The size correction (after Kumagai and Oba) uses a static permittivity of 5.9 to 8.0 by axis. Of three sites it is on the one that is lowest at a charge of +2, by 0.61 and 0.92 eV in PBEsol. Its other charges were started only there, and on another site its levels may differ. Of the nine sites that O has, only three were calculated.", "Only the nearest neighbours are listed, so longer bonds may be left out.", "In our tests on nine oxides of Zn, Cd or main-group metals, DD-RSH-CAM's gap was always wider than the measured one, by 0.7 eV on average. So this gap may be too wide, and levels may lie nearer one edge or both than is given.", "The remaining notes are on the crystal's structure and ground state.", "The gap in r²SCAN is typically 20 to 30% too narrow, by our tests."], "caution": "Some of these results are doubtful; see the notes after them.", "structure": {"cell": {"a": 7.027, "b": 7.033, "c": 7.971, "alpha": 102.44, "beta": 95.27, "gamma": 90.71}, "sites": [["Na", "2i", 0.1579, 0.2444, 0.4459], ["Ca", "2i", 0.3572, 0.9049, 0.1441], ["Ca", "2i", 0.3588, 0.4159, 0.1528], ["H", "2i", 0.032, 0.1354, 0.1639], ["Si", "2i", 0.1536, 0.5466, 0.784], ["Si", "2i", 0.1637, 0.0989, 0.7797], ["Si", "2i", 0.3552, 0.7645, 0.5486], ["O", "2i", 0.0405, 0.9946, 0.1858], ["O", "2i", 0.0431, 0.3464, 0.1808], ["O", "2i", 0.1137, 0.3085, 0.7346], ["O", "2i", 0.2256, 0.5895, 0.6022], ["O", "2i", 0.2263, 0.9644, 0.5986], ["O", "2i", 0.3224, 0.6038, 0.9388], ["O", "2i", 0.3267, 0.1125, 0.936], ["O", "2i", 0.3746, 0.7132, 0.3458], ["O", "2i", 0.4461, 0.2028, 0.3296]], "relaxed_in": "r²SCAN", "starting_structure": "a measured one from the Crystallography Open Database"}, "values": {"host_band_gap_eV": 9.27, "stable_charges": [2, 0], "further_charges_may_be_stable": true, "transition_levels": [{"charges": "+2/0", "above_valence_band_eV": 4.51, "below_conduction_band_eV": 4.76}]}, "ground_state": {"method": "r²SCAN", "program": "our DFT code", "energy_above_hull_meV_per_atom": 0, "magnetic_order": "none"}, "notes_on_the_results": {"notes": ["VASP then ran DD-RSH-CAM on three of the defect's structures and on the perfect cell, with the atoms held. Those are the states that were stable in r²SCAN or might become so, and the hybrid hasn't tested any other charge. The valence-band top is the perfect cell's highest level, moved by r²SCAN's step from its k-point to the true top, and the gap of 9.3 eV is DD-RSH-CAM's by our DFT code. DD-RSH-CAM's share of exact exchange falls from 100% at short range to 38% at long range, which is the inverse of the crystal's electronic permittivity, and is half way between at 0.3 Å.", "As the Fermi level rises through the gap, the defect's charge goes from +2 to 0. (+2/0) lies 4.51 eV above the valence-band top and 4.76 eV below the conduction-band bottom. It takes more than one electron at once (negative U), and there the charge +1 lies 2.55 eV higher. No negative state was found to be stable in the gap.", "Counting from the valence-band top, the study from r²SCAN's energies, in HSE06's gap of 6.8 eV, has (+2/0) at 2.60 eV. That puts (+2/0) 4.16 eV below HSE06's conduction-band bottom.", "At a charge of +2, one Si atom nearby moves 1.4 Å away from the site, and then has 4 O at 1.59 to 1.77 Å. At a charge of 0, one H atom nearby moves 1.2 Å, into the empty site, and then has 1 Si at 1.48 Å.", "At a charge of +2, DD-RSH-CAM leaves a force of 1.2 eV/Å, net of any in the perfect cell, on an atom, so that state might gain up to some tenths of an eV by relaxing.", "No run was made at a negative charge, since the search stops where PBEsol shows no level of the defect's own for more electrons, so such a state isn't ruled out."]}, "run_times": {"this_property": ["Our DFT code, r²SCAN DFPT permittivity and Born charges with their ground state (32 atoms, 24 k-points, further k-points of its own for the field's response): 27 s on 16 vCPUs (AMD EPYC).", "Our DFT code, RPA@r²SCAN dielectric matrix at one q-point with its ground state (32 atoms, 2 k-points, 1,597 empty bands, 150 eV screening cutoff): 48 s on 16 vCPUs (AMD EPYC).", "Our DFT code, DD-RSH-CAM single point (32 atoms, 18 k-points): 2.2 min on 16 vCPUs (AMD EPYC).", "Our DFT code, DD-RSH-CAM's screened stand-in single point with band energies (32 atoms, 18 k-points, bands at 3 k-points): 2.8 min on 16 vCPUs (AMD EPYC).", "Our DFT code, r²SCAN single point (32 atoms, 24 k-points): 13 s on 4 vCPUs (Intel Xeon 6975P-C).", "Our DFT code, HSE06 single point with band energies (32 atoms, 18 k-points, bands at 3 k-points): 2.7 min on 16 vCPUs (AMD EPYC).", "Our DFT code, r²SCAN single point with band energies (32 atoms, 48 k-points, bands at 4 k-points): 10 s on 16 vCPUs (AMD EPYC).", "Our DFT code, r²SCAN DFPT Γ-point phonons, permittivity and Born charges with their ground state (32 atoms, 24 k-points, further k-points of its own for the field's response): 69 s on 16 vCPUs (AMD EPYC).", "pydefect, finite-size charge corrections, 10 runs: 2 to 4 s each on 4 vCPUs (AMD EPYC), summing to 28 s.", "Its runs, timed or not, include those on the perfect crystal, and the semilocal search for the defect's structures."]}}